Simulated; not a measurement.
{"formula": "Cd4Be3Si3O12S", "space_group": "P-43n", "property": "elastic stiffness", "method": {"name": "r²SCAN, from the stresses under strains of about 1% with the atoms relaxed, at 0 K", "program": "dft", "known_error": "In our tests of r²SCAN on semiconductors and insulators without moments, the bulk modulus was typically 6% from the measured one (167 crystals), and the shear modulus 4%, mostly too high (57)."}, "notes": ["The constants are the independent ones, in Voigt's notation.", "The first three moduli are a polycrystal's, as Hill's means of Reuss's and Voigt's bounds, and they give the sound speeds and the Debye temperature. The hydrostatic bulk modulus is a single crystal's, in the limit of zero pressure. The minimum conductivity is Cahill's estimate of what vibrations alone would carry in the same solid fully disordered, at high temperature, and isn't the crystal's.", "An elastically stable crystal can still have unstable vibrations.", "The remaining notes are on the crystal's structure and ground state.", "The gap in r²SCAN is typically 20 to 30% too narrow, by our tests."], "values": {"bulk_modulus_GPa": 123, "shear_modulus_GPa": 44.4, "young_modulus_GPa": 119, "poisson_ratio": 0.34, "elastically_stable": true, "elastic_constants_GPa": {"C11": 173, "C12": 98.3, "C44": 49.8}, "density_g_per_cm3": 4.3, "hydrostatic_bulk_modulus_GPa": 123, "bulk_modulus_bounds_GPa": [123, 123], "shear_modulus_bounds_GPa": [44.0, 44.8], "universal_anisotropy_index": 0.09, "bulk_over_shear_modulus": 2.77, "young_moduli_along_x_y_z_GPa": [102, 102, 102], "linear_compressibilities_along_x_y_z_per_TPa": [2.7, 2.7, 2.7], "longitudinal_sound_speed_km_per_s": 6.52, "transverse_sound_speed_km_per_s": 3.22, "mean_sound_speed_km_per_s": 3.61, "debye_temperature_K": 455, "minimum_lattice_thermal_conductivity_W_per_m_K": 1.3}, "structure": {"cell": {"a": 8.466}, "sites": [["Cd", "8e", 0.171, 0.171, 0.171], ["Be", "6c", 0.25, 0.5, 0], ["Si", "6d", 0.25, 0, 0.5], ["O", "24i", 0.0713, 0.356, 0.6441], ["S", "2a", 0, 0, 0]], "relaxed_in": "r²SCAN", "starting_structure": "a calculated one from the Materials Project"}, "ground_state": {"method": "r²SCAN", "program": "dft", "energy_above_hull_meV_per_atom": 0, "magnetic_order": "none"}, "run_times": {"this_property": ["r²SCAN relaxation in a fixed cell for the elastic constants, 3 runs (46 atoms, 32 k-points): from 14 s (2 steps) to 38 s (5 steps) on 16 vCPUs (AMD EPYC), summing to 83 s."]}}